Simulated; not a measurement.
{"formula": "SmAgAs2", "space_group": "P4/nmm", "property": "orbital make-up of the electronic states", "method": {"name": "r²SCAN, with Löwdin's projections of the states", "program": "our DFT code", "known_error": "In our tests on 61 crystals, our DFT code and VASP agreed within 0.05 eV on a centre and 1 point on a share nine times in ten, but another choice of orbitals often changes a share by 10 to 60% of itself, and typically moves a centre by 0.1 eV, or by 0.3 for an early metal's d and 0.7 for a metal's p."}, "notes": ["Our DFT code projects the states on free atoms' orbitals, made orthogonal by Löwdin's method, and our own script averages over energy, so counts and shares are approximate.", "A shell's centre is the mean energy of the middle 80% of its filled states, over all its element's atoms, and its marks are the means around their 10% and 90% points. Its count includes its share of the bonds, so a formally empty shell has one too.", "Energies are from the Fermi level, and states are counted down to −12 eV, or −17 for Sm 5d, As 4s and As 4p. A shell may have gaps between its marks, so its centre is a mean and needn't be a level. Weight in a distant band can pull a mark far out, and the centre too.", "Densities of states are of both spins, and are converged to about 5%, except beside narrow peaks and in dips. Those at the Fermi level are averaged over about 0.1 eV, so beside a steep edge they take in its tail.", "The rest of the states lies in shells that aren't named, such as most elements' outer s, or in no orbital, as between the atoms. Most metals' empty p shells aren't projected on, so their neighbours' counts and shares take in part of that weight.", "The d shell of Sm is wide enough to take in part of the neighbours' states, so its weight in the filled states and at the Fermi level can be too high.", "The remaining notes are on the crystal's structure and ground state.", "A real form can lie above another if it is made at high pressure or temperature. DFT can also misrank two forms, as r²SCAN puts rutile above anatase, and hcp Co above bcc.", "Sm is calculated as trivalent, with its 4f electrons held in the core, so their moment and levels are left out. Its PAW file is pslibrary's, regenerated with an added f projector that was set by agreement with VASP."], "caution": "The crystal's structure or ground state is in some doubt; see the notes after the results.", "values": {"filled_shells": {"Sm 5d": {"electrons_per_atom": 2.2, "centre_eV": null, "lower_mark_eV": null, "upper_mark_eV": -0.7}, "Ag 4d": {"electrons_per_atom": 9.8, "centre_eV": -4.67, "lower_mark_eV": -5.7, "upper_mark_eV": -3.0}, "As 4s": {"electrons_per_atom": 1.6, "centre_eV": -10.62, "lower_mark_eV": -12.1, "upper_mark_eV": -6.4}, "As 4p": {"electrons_per_atom": 3.7, "centre_eV": -2.61, "lower_mark_eV": -5.5, "upper_mark_eV": -0.7}}, "states_at_the_fermi_level_per_eV_per_atom": 0.2, "mean_states_per_eV_per_atom_in_ranges_from_the_fermi_level": {"−1.5 to 0 eV": 0.56, "−0.3 to 0 eV": 0.17, "0 to 0.3 eV": 0.19, "0 to 1.5 eV": 0.15}, "shares_at_the_fermi_level_percent": {"As 4p": 69, "Sm 5d": 17, "Ag 4d": 6, "As 4s": 5, "the rest": 4}, "states_at_the_fermi_level_per_eV_per_atom_of_its_element": {"Sm 5d": 0.13, "Ag 4d": 0.046, "As 4s": 0.022, "As 4p": 0.28}}, "structure": {"origin_choice": 2, "cell": {"a": 4.001, "c": 10.571}, "sites": [["Sm", "2c", 0.25, 0.25, 0.2742], ["Ag", "2a", 0.75, 0.25, 0], ["As", "2b", 0.75, 0.25, 0.5], ["As", "2c", 0.25, 0.25, 0.8201]], "relaxed_in": "r²SCAN", "starting_structure": "a calculated one from the Materials Project"}, "ground_state": {"method": "r²SCAN", "program": "our DFT code", "energy_above_hull_meV_per_atom": 14, "magnetic_order_without_4f_moments": "none"}, "notes_on_the_results": {"notes": ["Part of Sm 5d lies far down, among the s bands, which pull its lower mark down to −9.3 eV, and can pull its centre too, which comes out at −2.79 eV, so neither is given as a value.", "Within 1.5 eV of the Fermi level the density of states, per eV and atom and averaged over about 0.1 eV, is highest (0.83) at the lower end of that range. Within 1.5 eV of the Fermi level it is lowest (0.10) at +0.65 eV.", "The remaining notes are on the crystal's structure and ground state.", "Another structure of this formula, one from the Materials Project in space group Pnma, lies 9 meV per atom below the crystal."]}, "run_times": {"this_property": ["Our DFT code, r²SCAN single point with density of states (8 atoms, 324 k-points, 1,792-point k-mesh for the density of states): 18 s on 16 vCPUs (AMD EPYC)."]}}